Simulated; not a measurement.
{"formula": "MnP4O11", "space_group": "P2_1/c", "property": "orbital make-up of the electronic states", "method": {"name": "r²SCAN+U (U = 1.7 eV on Mn), with Löwdin's projections of the states", "program": "our DFT code", "known_error": "In our tests on eleven compounds of Cr to Ni, VASP's U, which acts on other orbitals than our DFT code's, gave the d states 1 to 9 points more of the valence edge, in one made the lowest empty state another band's, and moved the d states' centre up by up to 0.4 eV and the anion's p down by up to 0.6 in the five where those were compared, while another choice of orbitals often changes a share by 10 to 60% of itself."}, "notes": ["Our DFT code projects the states on free atoms' orbitals, made orthogonal by Löwdin's method, and our own script averages over energy, so counts and shares are approximate.", "A shell's centre is the mean energy of the middle 80% of its filled states, over all its element's atoms, and its marks are the means around their 10% and 90% points. Its count includes its share of the bonds, so a formally empty shell has one too.", "Energies are from the valence-band top, and states are counted down to −12 eV. A shell may have gaps between its marks, so its centre is a mean and needn't be a level. Weight in a distant band can pull a mark far out, and the centre too.", "The U lowers the filled states of the shell that it acts on and raises the empty ones, so these figures depend on its size.", "The shares of the highest filled and the lowest empty state are means over any states that are degenerate with them. Those within 0.3 eV can differ, since a flatter band nearby can outweigh that state.", "The remaining notes are on the crystal's structure and ground state.", "A crystal with this formula and space group has been made, but this one began from another, predicted structure, and needn't have the same arrangement of atoms.", "In our tests on oxides of divalent Mn or Ni, the gap in r²SCAN with a U was mostly too narrow, by up to 1.8 eV.", "r²SCAN+U can choose the wrong magnetic order, or give one to a crystal that really has none."], "caution": "Some of these results are doubtful; see the notes after them.", "structure": {"cell": {"a": 9.654, "b": 8.295, "c": 13.457, "beta": 123.64}, "sites": [["Mn", "4e", 0.2455, 0.0178, 0.2837], ["P", "4e", 0.1478, 0.1009, 0.8301], ["P", "4e", 0.3227, 0.6124, 0.2582], ["P", "4e", 0.3343, 0.5045, 0.575], ["P", "4e", 0.3291, 0.63, 0.0466], ["O", "4e", 0.0021, 0.0648, 0.8346], ["O", "4e", 0.1622, 0.2455, 0.7739], ["O", "4e", 0.1815, 0.557, 0.2731], ["O", "4e", 0.2245, 0.5524, 0.9291], ["O", "4e", 0.2497, 0.0678, 0.1262], ["O", "4e", 0.2548, 0.573, 0.1248], ["O", "4e", 0.2801, 0.6798, 0.5281], ["O", "4e", 0.3144, 0.0903, 0.9667], ["O", "4e", 0.3727, 0.7192, 0.7928], ["O", "4e", 0.4685, 0.0142, 0.8351], ["O", "4e", 0.4886, 0.1167, 0.3794]], "relaxed_in": "r²SCAN+U (U = 1.7 eV on Mn)", "starting_structure": "a calculated one from the Alexandria database"}, "values": {"filled_shells": {"Mn 3d": {"electrons_per_atom": 5.1, "centre_eV": -1.53, "lower_mark_eV": -4.8, "upper_mark_eV": -0.1}, "P 3p": {"electrons_per_atom": 1.0, "centre_eV": -7.26, "lower_mark_eV": -11.0, "upper_mark_eV": -3.3}, "O 2p": {"electrons_per_atom": 4.8, "centre_eV": -4.72, "lower_mark_eV": -8.5, "upper_mark_eV": -2.3}}, "shares_within_0.3_eV_of_the_valence_band_top_percent": {"Mn 3d": 70, "O 2p": 22, "P 3p": 2, "the rest": 7}, "shares_within_0.3_eV_of_the_conduction_band_bottom_percent": {"O 2p": 8, "P 3p": 2, "the rest": 90}, "shares_of_the_highest_filled_state_percent": {"Mn 3d": 69, "O 2p": 23, "P 3p": 2, "the rest": 7}, "shares_of_the_lowest_empty_state_percent": {"O 2p": 7, "P 3p": 1, "the rest": 93}}, "ground_state": {"method": "r²SCAN+U", "program": "our DFT code", "energy_above_hull_meV_per_atom": 0, "magnetic_order": "antiferromagnetic", "kind_of_order_is_decided_in_this_method": false}, "notes_on_the_results": {"notes": ["What a shell has below the lowest energy that is counted, as in the 2s bands of N, O and F, is left out, so its count can be short. That limit may run through a band here, so the marks and centres of P 3p may depend on it.", "The rest of the states lies in shells that aren't named, such as most elements' outer s, or in no orbital, as between the atoms. At the conduction-band bottom it is so large that the named shells are a poor description. Most metals' empty p shells aren't projected on, so their neighbours' counts and shares take in part of that weight.", "The remaining notes are on the crystal's structure and ground state.", "The magnetic order is undecided, since the lowest states are too close to rank with confidence.", "The gap depends on the order: in r²SCAN+U and on the same k-points, another state, with a net moment of 2.5 μB per formula unit, has a gap that is 0.05 eV narrower."]}, "run_times": {"this_property": ["Our DFT code, r²SCAN+U single point with density of states (64 atoms, 3×3×3 k-mesh, 210-point k-mesh for the density of states, spin-polarised): 17 min on 16 vCPUs (Intel Xeon)."]}}